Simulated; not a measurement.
{"formula": "Au4In3Sn3", "space_group": "Cm", "property": "plasma frequency and Fermi velocity", "method": {"name": "r²SCAN", "program": "The DFT code and BoltzTraP2 26.3.1", "known_error": "In our tests on 28 metals, its plasma frequencies missed the measured ones by 13% in the median and were mostly too high, most of all in the magnets Fe and FeSn, at 1.7 and 2.6 times the measured."}, "notes": ["BoltzTraP2 interpolated the bands from 5155 irreducible k-points. The sums over the Fermi surface are at 300 K, without spin–orbit coupling. The plasma frequency is Drude's, unscreened. All electrons are taken to have one mean free path λ, which isn't calculated. Correlations that make electrons heavier are left out."], "values": {"plasma_frequency_eV": 5.49, "rms_fermi_velocity_1e5_m_per_s": 9.06, "resistivity_times_mean_free_path_1e-16_ohm_m2": 15.7, "lowest_plasma_frequency_eV": 4.28, "highest_plasma_frequency_eV": 6.04, "resistivity_times_mean_free_path_along_best_axis_1e-16_ohm_m2": 12.9, "resistivity_times_mean_free_path_along_worst_axis_1e-16_ohm_m2": 25.9}, "structure": {"cell": {"a": 7.877, "b": 4.513, "c": 13.292, "beta": 89.98}, "sites": [["Au", "2a", 0, 0, 0], ["Au", "2a", 0.0007, 0, 0.2145], ["Au", "2a", 0.3341, 0, 0.5017], ["Au", "2a", 0.3356, 0, 0.7143], ["In", "2a", 0.333, 0, 0.2889], ["In", "2a", 1.0021, 0, 0.4282], ["In", "2a", 1.0031, 0, 0.7846], ["Sn", "2a", 0.3327, 0, 0.927], ["Sn", "2a", 0.6684, 0, 0.1153], ["Sn", "2a", 0.6669, 0, 0.6059]], "relaxed_in": "r²SCAN", "starting_structure": "a calculated one from the Materials Project"}, "ground_state": {"method": "r²SCAN", "program": "dft", "energy_above_hull_meV_per_atom": 10, "magnetic_order": "none"}, "notes_on_the_results": {"notes": ["The plasma frequency is 6.04 eV along a, 5.96 along b and 4.28 along c, with a root mean square of 5.49. On their own k-mesh, these sums have 0.33 states per eV and atom at the Fermi level.", "The resistivity times λ is 12.9 × 10⁻¹⁶ Ω m² along a, 13.3 along b and 25.9 along c, with a harmonic mean of 15.7.", "The remaining notes are on the crystal's structure and ground state.", "The crystal's structure is within 0.1 Å of space group P3m1."]}, "run_times": {"this_property": ["r²SCAN single point with band energies, 14 runs (10 atoms, 200 k-points): from 11 s (bands at 86 k-points) to 2.4 min (bands at 1,031 k-points) on 16 vCPUs, summing to 14 min.", "BoltzTraP2, band interpolation and Boltzmann transport, 4 runs (10 atoms): from 9 s (9 bands, 86 irreducible k-points) to 33 s (10 bands, 1,733 irreducible k-points) on 4 vCPUs (AMD EPYC), summing to 75 s.", "BoltzTraP2, band interpolation and Boltzmann transport (10 atoms, 10 bands, 5,155 irreducible k-points): 1.9 min on 32 vCPUs (AMD EPYC).", "Together these used 4.9 vCPU-hours."]}}